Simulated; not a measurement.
{"reaction": "[Li(NEt2)]2 → 2 Li(NEt2)", "what": "Splitting the dimer of (diethylamido)lithium, in the gas", "ligands": {"NEt2": "diethylamido"}, "about": "Each species is calculated as one uncharged molecule in vacuum, in its lowest form found, whatever its form in a real solid, liquid or vapour. Molecules are chosen to fill series, and some have never been made.", "series": ["Splitting the dimer of M(NEt2), in the gas", "Splitting the dimer of LiZ, in the gas"], "method": {"program": "The DFT code, in Gaussian basis sets, with all electrons and scalar relativity (X2C).", "structures": "Shapes, conformers and spins were searched with the learned potential OrbMol-v2. The lowest few of each spin were then relaxed in PBE0-D3(BJ), which also gave the harmonic vibrations. That used x2c-TZVPPall on C and H, and the energies' basis on other atoms.", "energies": "Single points on those structures, each with a search for lower electronic states, in x2c-TZVPPall (quadruple zeta from K on) with added diffuse functions, and with no counterpoise correction. Open shells are unrestricted, and so is a singlet where that lowers it. Each species has the spin that is lowest in ωB97M-V, which is the main method. ωB97M(2) is a double hybrid.", "CCSD(T)": "On restricted Hartree–Fock orbitals, in x2c-TZVPPall, plus MP2's change on going to x2c-QZVPPall with added diffuse functions. Hf to Hg instead have cc-pwCVTZ-PP and cc-pwCVQZ-PP, with core potentials. The valence is correlated, with any shells just under it, and the rest is frozen. It isn't extrapolated to a complete basis.", "thermal_terms": "An ideal gas at 1 bar, of rigid rotors with PBE0-D3(BJ)'s unscaled harmonic vibrations. The entropy of modes under about 100 cm⁻¹ is damped by Grimme's formula. Only one conformer counts, so entropies and free energies of floppy molecules are rough. All the methods share these terms, and the spin–orbit shift.", "charges_and_bond_orders": "Intrinsic charges and spin populations come from the DFT code's own form of intrinsic atomic orbitals, and bond orders are Wiberg–Mayer indices in similar orbitals.", "spin_orbit_coupling": "Only degenerate radicals' first-order lowering is counted, from their PBE0 orbitals, or for a free atom from the DFT code's built-in PBE atom."}, "check_against_measurements": "This reaction counts as unchecked, as the check had too few cases like it. On 20 measured enthalpies of splitting dimers (halides of Li, Na, K, Al, Ga, In, Sn and Fe, and Al2Me6), ωB97M-V is off by a mean of 5 kJ/mol (3.1%), and passes the marks that were set beforehand.", "check_of_the_search": "Of 139 random reactions that were searched again, with 2.5 times the effort and other random starts, 0 of 263 species and 2 of 32 saddles came out over 4 kJ/mol lower. The largest fall in a barrier was 41 kJ/mol (13%). The reaction enthalpies moved by a mean of 0.1 kJ/mol (0.04%). That leaves out 1 whose repeat hadn't ended.", "products_less_reactants": {"enthalpy_at_298_K_kJ_per_mol": {"ωB97M-V": 211.7, "PBE0-D3(BJ)": 218.9, "r²SCAN-D4": 204.1, "ωB97M(2)": 210.9, "CCSD(T)": 215.8}, "agreement": "The 5 values agree on its sign. They span 15 kJ/mol, or 7% of ωB97M-V's.", "its_parts_kJ_per_mol": {"ωB97M-V electronic energy": 220.9, "spin–orbit shift": 0.0, "PBE0-D3(BJ) zero-point energy": -10.3, "heating to 298 K": 1.1}, "PBE0-D3(BJ)_entropy_at_298_K_J_per_mol_K": 171, "ωB97M-V_Gibbs_energy_at_1_bar_kJ_per_mol": {"298 K": 161, "500 K": 124, "700 K": 88}, "D3(BJ)_dispersion's_part_of_PBE0's_value_kJ_per_mol": 23.9}, "ceilings_on_the_rate": {"method": "A rough ceiling, as no path was searched: the equilibrium constant, times the rate at which the two products would rejoin if every collision of hard spheres 5 Å across did so, and at most kT/h. A barrier to rejoining, a change of spin or the need to line up makes the real rate lower, perhaps by powers of ten. It's the forward rate alone, in the high-pressure limit, so a small molecule at a reactor's pressure can be far slower, and a surface far faster. The rates aren't checked against measurements, and an error of 10 kJ/mol changes one 8-fold at 300 °C. The methods share their entropies, whose error can be tenfold too, and isn't in the spread.", "200 °C": {"log10_of_the_rate_per_s": {"ωB97M-V": -4.8, "PBE0-D3(BJ)": -5.6, "r²SCAN-D4": -3.9, "ωB97M(2)": -4.7, "CCSD(T)": -5.2}, "spread_across_methods_in_powers_of_ten": 1.6, "in_ωB97M-V": {"set_by": "the products' parting", "ΔH_kJ_per_mol": 209, "log10_of_the_prefactor_of_exp(−ΔH/RT)_per_s": 18.4}}, "300 °C": {"log10_of_the_rate_per_s": {"ωB97M-V": -0.7, "PBE0-D3(BJ)": -1.3, "r²SCAN-D4": 0.0, "ωB97M(2)": -0.6, "CCSD(T)": -1.1}, "spread_across_methods_in_powers_of_ten": 1.3, "in_ωB97M-V": {"set_by": "the products' parting", "ΔH_kJ_per_mol": 208, "log10_of_the_prefactor_of_exp(−ΔH/RT)_per_s": 18.3}}, "400 °C": {"log10_of_the_rate_per_s": {"ωB97M-V": 2.2, "PBE0-D3(BJ)": 1.6, "r²SCAN-D4": 2.8, "ωB97M(2)": 2.2, "CCSD(T)": 1.9}, "spread_across_methods_in_powers_of_ten": 1.1, "in_ωB97M-V": {"set_by": "the products' parting", "ΔH_kJ_per_mol": 206, "log10_of_the_prefactor_of_exp(−ΔH/RT)_per_s": 18.2}}}, "species": [{"species": "[Li(NEt2)]2", "name": "(diethylamido)lithium dimer", "formula": "C8H20Li2N2", "spin": "singlet", "starts_relaxed": {"by the learned potential": 60, "by DFT, until clearly higher": 2}, "in_PBE0-D3(BJ)": {"bonds_to_the_centre": [{"ligand": "NEt2", "count": 1, "binds": "bridging", "distances_Å": {"Li–N": [1.917, 1.934]}, "sum_of_those_bonds'_orders": 0.33, "ligand's_intrinsic_charge_e": -0.82}, {"ligand": "NEt2", "count": 1, "binds": "bridging", "distances_Å": {"Li–N": [1.937, 1.943]}, "sum_of_those_bonds'_orders": 0.35, "ligand's_intrinsic_charge_e": -0.8}], "angles_degrees": {"N–Li–N": [108]}, "distance_between_the_centres_Å": 2.247, "bond_order_between_the_centres": 0.0, "centre's_charge_e": {"intrinsic": 0.8, "Bader": 0.89}, "dipole_moment_D": 0.33, "highest_filled_level_eV": -4.98, "orbital_gap_eV": 4.43, "zero_point_energy_kJ_per_mol": 728.0, "entropy_at_298_K_J_per_mol_K": 538, "strongest_harmonic_infrared_bands_[cm⁻¹,km/mol]": [[1196, 171], [2884, 188], [2896, 429], [3084, 126], [3118, 152]], "atoms_Å": "Li 0.000 0.000 0.000; C -2.937 0.562 0.938; C -2.373 1.682 0.085; N -1.293 1.225 -0.753; C -0.806 2.298 -1.593; C 0.082 3.329 -0.898; H -3.758 0.912 1.567; H -3.312 -0.256 0.317; H -2.173 0.147 1.606; H -2.073 2.501 0.762; H -3.197 2.107 -0.520; H -1.643 2.838 -2.073; H -0.218 1.877 -2.425; H 0.396 4.119 -1.586; H -0.442 3.803 -0.066; H 0.983 2.853 -0.500; Li -1.180 -0.317 -1.886; C 2.193 -0.160 -1.887; C 1.571 -1.536 -1.743; N 0.227 -1.483 -1.226; C -0.251 -2.827 -1.021; C -1.689 -2.861 -0.540; H 3.207 -0.220 -2.288; H 2.266 0.356 -0.922; H 1.609 0.477 -2.557; H 1.614 -2.040 -2.729; H 2.229 -2.145 -1.093; H -0.182 -3.428 -1.949; H 0.372 -3.377 -0.289; H -2.032 -3.885 -0.378; H -2.373 -2.413 -1.271; H -1.808 -2.317 0.401"}}, {"species": "Li(NEt2)", "name": "(diethylamido)lithium", "formula": "C4H10LiN", "spin": "singlet", "starts_relaxed": {"by the learned potential": 32, "by DFT, until clearly higher": 1}, "in_PBE0-D3(BJ)": {"bonds_to_the_centre": [{"ligand": "NEt2", "count": 1, "distances_Å": {"Li–N": 1.752}, "bond_order": 0.3, "relaxed_force_constant_N_per_m": 179, "ligand's_intrinsic_charge_e": -0.88}], "centre's_charge_e": {"intrinsic": 0.88, "Bader": 0.9}, "dipole_moment_D": 4.89, "highest_filled_level_eV": -4.25, "orbital_gap_eV": 3.21, "zero_point_energy_kJ_per_mol": 358.8, "entropy_at_298_K_J_per_mol_K": 354, "strongest_harmonic_infrared_bands_[cm⁻¹,km/mol]": [[1218, 178], [1352, 102], [2867, 245], [2884, 320], [3065, 112]], "atoms_Å": "Li 0.000 0.000 0.000; C -2.244 -1.945 -0.011; C -1.717 -1.727 -1.417; N -0.637 -0.792 -1.428; C -0.139 -0.583 -2.750; C 1.007 0.411 -2.757; H -2.609 -1.003 0.414; H -1.453 -2.338 0.639; H -3.071 -2.657 0.015; H -1.419 -2.710 -1.833; H -2.560 -1.395 -2.056; H 0.216 -1.526 -3.214; H -0.926 -0.210 -3.437; H 1.837 0.046 -2.140; H 1.400 0.583 -3.761; H 0.679 1.380 -2.363"}}], "notes_on_the_results": {"remarks": ["The dimer is bridged by 2 NEt2."]}, "run_times": ["search over shapes, conformers and spins, with the learned potential OrbMol-v2, 2 runs (16 to 32 atoms): 48 to 367 s each on 4 vCPUs (AMD EPYC).", "PBE0-D3(BJ) relaxations and vibrations, in the DFT code (32 atoms): 256 s on 16 vCPUs (AMD EPYC).", "single points in four functionals, with PBE0's charges and bond orders, in the DFT code (32 atoms): 124 s on 16 vCPUs (AMD EPYC).", "PBE0-D3(BJ) relaxations and vibrations, in the DFT code (16 atoms): 121 s on 4 vCPUs (AMD EPYC).", "single points in four functionals, with PBE0's charges and bond orders, in the DFT code (16 atoms): 160 s on 4 vCPUs (AMD EPYC).", "CCSD(T) in a triple-zeta basis, and MP2 in a quadruple-zeta one, in the DFT code (32 atoms): 45 s on one H200.", "CCSD(T) in a triple-zeta basis, and MP2 in a quadruple-zeta one, in the DFT code (16 atoms): 60 s on 16 vCPUs (AMD EPYC)."]}